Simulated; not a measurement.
{"formula": "Y3Mg3Zn2Al", "space_group": "P-62m", "property": "optical response and colour of a metal", "method": {"name": "r²SCAN", "program": "dft", "known_error": "In our tests on 21 metals, its reflectance near 633 nm missed the measured one by 4 percentage points in the median, but by 19 to 28 in copper, TiN and AuAl₂, and in an earlier test by 38 in VN."}, "notes": ["The spectrum is that of independent particles, without local fields or spin–orbit coupling. The free electrons' damping isn't calculated, but taken as 0.1 eV. The transitions between bands are smeared by 0.1 eV, and their lifetimes, which would smooth peaks and dips, are left out.", "A reflectance is a flat surface's at normal incidence, and the colour is that of its mirror reflection in daylight. They and ε are means over polarisations. The film is free-standing and has that mean ε, and the sunlight is AM1.5G. The sphere is far smaller than the wavelength, and a value for a range is a mean over photon energy.", "The lowest plasmon is taken as the first energy at which ε₁ rises through zero with an ε₂ under 2, or under 5 if that zero is sharp. The strongest peak of energy loss can lie far higher. Over 8 eV ε₁ often grazes zero, so the plasmon can be many eV wide, and another zero could have counted. Its energy hasn't been tested against measurement."], "values": {"unscreened_plasma_energy_of_free_electrons_eV": 3.05, "least_unscreened_plasma_energy_over_polarisations_eV": 2.74, "polarisation_of_plasmon_and_onset": "along c", "lowest_plasmon_eV": 12.39, "interband_onset_eV": null, "reflectance_percent": {"450 nm": 59, "550 nm": 64, "633 nm": 62, "650 nm": 62}, "permittivity_at_633_nm": {"ε1": -7.3, "ε2": 23}, "interband_ε2": {"0.5 eV": 68, "0.75 eV": 31, "1 eV": 30, "1.25 eV": 36, "1.5 eV": 28, "2 eV": 23, "3 eV": 8.6, "5 eV": 6.4}, "plasmonic_quality_−ε1/ε2_at_633_nm": 0.32, "colour_CIELAB": {"L*": 84, "a*": -1, "b*": 4, "C*": 5}, "sunlight_absorbed_by_an_opaque_piece_percent": 38, "daylight_through_a_10_nm_film_percent": 24, "width_of_hyperbolic_range_eV": 0.0, "absorption_of_a_small_sphere_in_water_um2_per_um3": {"400 to 700 nm": 19, "700 to 1350 nm": 4.7}, "mean_interband_ε2_from_800_to_2500_nm": 35}, "structure": {"cell": {"a": 7.326, "c": 4.464}, "sites": [["Y", "3f", 0.426, 0, 0], ["Mg", "3g", 0.7562, 0, 0.5], ["Zn", "2d", "1/3", "2/3", 0.5], ["Al", "1a", 0, 0, 0]], "relaxed_in": "r²SCAN", "starting_structure": "a calculated one from the Open Quantum Materials Database"}, "ground_state": {"method": "r²SCAN", "program": "dft", "energy_above_hull_meV_per_atom": 39, "magnetic_order": "none"}, "notes_on_the_results": {"notes": ["The free electrons' plasma energy is 3.05 eV (2.7 across c and 3.6 along c). The plasmon is given for light polarised along c, where the crystal conducts best. That polarisation's ε₁ first rises through zero at 0.91 eV, but with an ε₂ of 19 that is too damped to count as a plasmon. The lowest zero that is sharp, or has little loss, is the plasmon at 12.39 eV.", "Up to 8 eV, the mean ε₂ of the transitions between bands has local peaks of 37 at 1.2 eV and 7.2 at 4.5 eV. For light polarised along c, the ε₂ of the transitions between bands is already over 1 at 0.3 eV, the lowest energy that is looked at, so no onset is given. A clear window, in which it stays under 1 just above the plasmon, is looked for only where the plasmon lies under 5 eV.", "At 633 nm, depending on the polarisation, it reflects 65% across c and 57% along c, a contrast of 8 points.", "Between 0.5 and 5 eV, a small sphere of it in water absorbs with its most prominent peak at 3.74 eV, where its cross-section for each volume is 70 μm² per μm³ and ε is −2.6 + 5.0i for the polarisation that absorbs most. The sphere's plasmon needs ε₁ near −3.5 and a small ε₂.", "From 4.31 eV to 4.47 eV, ε₁ is negative for one polarisation and positive for another. But to count as hyperbolic it has to be larger in size than ε₂ in both, and no such range is 0.05 eV wide. Within that stretch it comes nearest at 4.40 eV, where ε is −1.2 + 6.9i across c and 0.23 + 7.5i along c."]}, "run_times": {"this_property": ["r²SCAN single point with independent-particle optics (9 atoms, 360 k-points, 120 bands, k·p interpolation between the k-points): 61 s on 4 vCPUs (AMD EPYC)."]}}